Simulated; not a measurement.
{"formula": "Rb5AuSb2", "space_group": "R-3m", "property": "relaxed structure and formation energy", "method": {"name": "r²SCAN+rVV10", "program": "dft"}, "notes": ["A learned potential took the relaxation's first steps, and DFT finished it. No distortion of lower symmetry was looked for, except any that an order of spins or orbitals brings, so the crystal may be unstable against one.", "The values with spin–orbit coupling rest on a further run, with no atom moved. All the others leave it out.", "The hull is built from a list of measured and predicted phases of these elements, in the same method. Most of those were relaxed by a learned potential and then loosely by DFT, which in a few left the potential's cell as it was.", "In our tests the cohesive energies of 22 transition metals missed by 0.4 eV per atom on average, and a compound carries its elements' errors in proportion.", "A label such as Rb1 counts that element's sites, in the structure's order.", "The formation energy is relative to bcc Rb, fcc Au and rhombohedral Sb.", "Our list of phases has no other structure of this formula, so none was compared.", "The gap in r²SCAN+rVV10 is typically 20 to 30% too narrow, by our tests."], "values": {"formation_energy_eV_per_atom": -0.569, "energy_above_hull_meV_per_atom": 0, "cohesive_energy_eV_per_atom": 2.26, "band_gap_eV": 1.25, "gap_is_direct": false, "least_direct_gap_eV": 1.5, "density_g_per_cm3": 4.53, "volume_Å3_per_atom": 39.79, "magnetic_order": "none", "formation_energy_with_spin_orbit_eV_per_atom": -0.567, "band_gap_with_spin_orbit_eV": 1.17, "least_direct_gap_with_spin_orbit_eV": 1.34, "dimensions_of_bonding": 3, "is_polar": false, "nearest_neighbours_Å": {"Au–Sb": 2.65, "Rb–Sb": 3.63, "Rb–Au": 3.65, "Rb–Rb": 3.83}, "neighbours": {"Rb1": "8 Rb (6 at 3.83 and 2 at 4.00 Å) and 6 Sb at 4.19 Å", "Rb2": "3 Au at 3.65 Å, 3 Sb at 3.96 Å and 8 Rb at 3.96 to 4.36 Å", "Rb3": "4 Sb (3 at 3.63 and 1 at 3.69 Å) and 7 Rb (3 at 3.83, 1 at 4.31 and 3 at 4.36 Å)", "Au": "2 Sb at 2.65 Å (180° apart) and 6 Rb at 3.65 Å", "Sb": "1 Au at 2.65 Å and 10 Rb at 3.63 to 4.19 Å [3 more Rb at 5.00 Å]"}, "lowest_mixture_of_other_formulas": [{"formula": "Rb2AuSb", "space_group": "Cmcm", "share_of_atoms": 0.5, "formation_energy_eV_per_atom": -0.575, "structure_is_by_analogy": true}, {"formula": "Rb3Sb", "space_group": "Fm-3m", "share_of_atoms": 0.5, "formation_energy_eV_per_atom": -0.517, "structure_is_from": "the Materials Project"}], "energy_above_that_mixture_meV_per_atom": -23}, "structure": {"cell": {"a": 6.137, "c": 29.273}, "sites": [["Rb", "3a", 0, 0, 0], ["Rb", "6c", 0, 0, 0.1365], ["Rb", "6c", 0, 0, 0.2837], ["Au", "3b", 0, 0, 0.5], ["Sb", "6c", 0, 0, 0.4096]], "relaxed_in": "r²SCAN+rVV10", "before_relaxation": {"source": "a calculated one from the Alexandria database", "space_group": "R-3m", "cell": {"a": 6.263, "c": 29.896}, "sites": [["Rb", "3a", 0, 0, 0], ["Rb", "6c", 0, 0, 0.134], ["Rb", "6c", 0, 0, 0.2831], ["Au", "3b", 0, 0, 0.5], ["Sb", "6c", 0, 0, 0.41]]}}, "notes_on_the_results": {"notes": ["The relaxed crystal is itself among the listed phases, one from Alexandria.", "No moments survive from a start with parallel spins.", "The band gap is indirect, from the zone-boundary point k = (0.5, 0, 0.5) to Γ. The least direct gap lies at Γ. Here k is in the reciprocal axes of the conventional cell."], "on_the_method": {"known_error": "On compounds with a large volume per atom in our tests, it missed measured formation enthalpies by 0.06 eV per atom and volumes by 1.7% on average. Its competing phases and elements may have used any of our builds. Put on one zero, their energies agreed within 0.13 meV per atom in nine of ten, but about one magnetic run in fifty ended in another state."}}, "run_times": {"relaxation_and_ground_state": ["The learned potential PET-MAD, first guess at the structure, which DFT may not use (8 atoms): 13 s on 4 vCPUs (Intel Xeon).", "r²SCAN+rVV10 single point, 2 runs (8 atoms): 11 s (25 k-points) and 21 s (32 k-points, spin-polarised) on 4 vCPUs (Intel Xeon).", "r²SCAN+rVV10 relaxation (8 atoms, 32 k-points, 6 steps): 12 s on 4 vCPUs (AMD EPYC).", "r²SCAN+rVV10 relaxation (8 atoms, 108 k-points, 2 steps): 4 s on 16 vCPUs (AMD EPYC).", "r²SCAN+rVV10 single point with band energies, 2 runs (8 atoms, 32 k-points): 11 s (bands at 40 k-points) and 22 s (bands at 20 k-points) on 4 vCPUs.", "r²SCAN+rVV10+SOC single point with band energies (8 atoms, 25 k-points, bands at 8 k-points): 5 s on 16 vCPUs (AMD EPYC).", "Together these used 8.4 vCPU-minutes."]}}